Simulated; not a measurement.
{"formula": "BaCa2V2O8", "space_group": "R-3", "property": "elastic stiffness", "method": {"name": "r²SCAN, from the stresses under strains of about 1% with the atoms relaxed, at 0 K", "program": "dft", "known_error": "In our tests of r²SCAN on semiconductors and insulators without moments, the bulk modulus was typically 6% from the measured one (167 crystals), and the shear modulus 4%, mostly too high (57)."}, "notes": ["The constants are the independent ones, in Voigt's notation, with x along a and y in the plane of a and b.", "The first three moduli are a polycrystal's, as Hill's means of Reuss's and Voigt's bounds, and they give the sound speeds and the Debye temperature. The hydrostatic bulk modulus is a single crystal's, in the limit of zero pressure. The minimum conductivity is Cahill's estimate of what vibrations alone would carry in the same solid fully disordered, at high temperature, and isn't the crystal's.", "An elastically stable crystal can still have unstable vibrations.", "The remaining notes are on the crystal's structure and ground state.", "In our tests on thirteen oxides of pentavalent V, the gap in r²SCAN was from 13% narrower than the measured one to 30% wider, and more often wider."], "structure": {"cell": {"a": 5.562, "c": 19.838}, "sites": [["Ba", "3a", 0, 0, 0], ["Ca", "6c", 0, 0, 0.199], ["V", "6c", 0, 0, 0.4115], ["O", "6c", 0, 0, 0.3264], ["O", "18f", 0.0096, 0.4191, 0.2269]], "relaxed_in": "r²SCAN", "starting_structure": "a calculated one from the Open Quantum Materials Database"}, "values": {"bulk_modulus_GPa": 88.6, "shear_modulus_GPa": 40.4, "young_modulus_GPa": 105, "poisson_ratio": 0.3, "elastically_stable": true, "elastic_constants_GPa": {"C11": 139, "C12": 71.9, "C13": 57.1, "C33": 147, "C44": 52.8, "C14": -15.3, "C15": -4.3}, "density_g_per_cm3": 4.19, "hydrostatic_bulk_modulus_GPa": 88.6, "bulk_modulus_bounds_GPa": [88.6, 88.6], "shear_modulus_bounds_GPa": [37.0, 43.8], "universal_anisotropy_index": 0.92, "bulk_over_shear_modulus": 2.19, "young_moduli_along_x_y_z_GPa": [85.8, 85.8, 116], "linear_compressibilities_along_x_y_z_per_TPa": [3.67, 3.67, 3.96], "longitudinal_sound_speed_km_per_s": 5.83, "transverse_sound_speed_km_per_s": 3.1, "mean_sound_speed_km_per_s": 3.47, "debye_temperature_K": 432, "minimum_lattice_thermal_conductivity_W_per_m_K": 1.2}, "ground_state": {"method": "r²SCAN", "program": "dft", "energy_above_hull_meV_per_atom": 0, "magnetic_order": "none"}, "run_times": {"this_property": ["r²SCAN relaxation in a fixed cell for the elastic constants, 5 runs (13 atoms, 128 k-points): from 7 s (2 steps) to 17 s (5 steps) on 16 vCPUs (AMD EPYC), summing to 69 s."]}}